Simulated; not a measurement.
{"formula": "Ba8Ca2Mg", "space_group": "C2/m", "property": "surface energy and work function", "of": {"face": "(5 1 -1)", "termination": "Ba, with BaCa at 0.10 Å beneath it as cut"}, "method": {"name": "r²SCAN on a slab", "program": "dft"}, "notes": ["The slab is bare and stoichiometric. A learned potential (PET-OMat) chose its cut and starting positions, from which r²SCAN relaxed it."], "caution": "Some of these results are doubtful; see the notes after them.", "values": {"surface_energy_J_per_m2": null, "work_function_eV": null}, "structure": {"cell": {"a": 23.314, "b": 6.865, "c": 7.872, "beta": 87.55}, "sites": [["Ba", "4i", 0.0819, 0, 0.3982], ["Ba", "4i", 0.1605, 0, 0.8952], ["Ba", "4i", 0.2622, 0, 0.3373], ["Ba", "4i", 0.4597, 0, 0.2421], ["Ca", "4i", 0.3475, 0, 0.8061], ["Mg", "2a", 0, 0, 0]], "relaxed_in": "r²SCAN", "starting_structure": "a calculated one from the Alexandria database", "slab": {"atoms": 44, "thickness_A": 13.7, "surface_cell": {"a": 10.45, "b": 17.66, "gamma": 91.5}}}, "ground_state": {"method": "r²SCAN", "program": "dft", "energy_above_hull_meV_per_atom": 31, "magnetic_order": "ferromagnetic", "kind_of_order_is_decided_in_this_method": false}, "notes_on_the_results": {"notes": ["More than 3.5 Å below the face, neighbouring atoms move 0.5 Å against each other as the slab relaxes, so it may no longer be a piece of this crystal. So its figures are unreliable, and none is given as a value.", "The cut breaks 10.3 Ba–Ba (4.08 to 4.90 Å), 6.5 Ba–Ca (4.11 to 4.55 Å) and 2.2 Ba–Mg (3.80 to 4.02 Å) bonds per nm², for the two new faces together.", "The remaining notes are on the crystal's structure and ground state.", "The crystal's relaxation moved far from the starting structure.", "Another structure of this formula, one from Alexandria in space group C2/m too but with its atoms arranged differently, lies 8 meV per atom below the crystal.", "The magnetic order is undecided, since a rougher run with opposed spins, which are slight within the atomic spheres, ended near or below parallel spins and wasn't followed up. DFT often gives a metal weak moments that the real one lacks, so this one's may not be real."], "on_the_method": {"known_error": "None applies, since it gives no value."}}, "run_times": {"this_property": ["The learned potential PET-OMat, first guess at the structure, which DFT may not use (11 atoms): 9 s on 4 vCPUs (AMD EPYC).", "The learned potential PET-OMat, screening and relaxations of candidate slabs, 3 runs (at most 96 atoms): from 73 s (1 face) to 6.9 min (19 faces) on 16 vCPUs (AMD EPYC), summing to 9.8 min.", "r²SCAN relaxation in a fixed cell, 4 runs (44 atoms, spin-polarised, cell with vacuum): from 10 min (10 k-points, 5 steps) to 50 min (9 k-points, 13 steps) on 16 vCPUs (Intel Xeon), summing to 1.8 h.", "r²SCAN single point, 7 runs (spin-polarised): from 7.0 min (11 atoms, 399 k-points) to 22 min (44 atoms, 24 k-points, cell with vacuum) on 16 vCPUs (Intel Xeon), summing to 92 min.", "Together these used 56 vCPU-hours.", "These runs were for 3 cuts of its faces together."]}}